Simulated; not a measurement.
{"formula": "Sr2Cu3O5", "space_group": "Cmmm", "property": "phonon spectrum", "method": {"name": "harmonic phonons by finite displacements in r²SCAN", "program": "The DFT code for the forces and phonopy 4.13 for the interpolation, with our own scripts for the force constants and sums", "known_error": "In our tests of r²SCAN on magnetic insulators, mostly with a U, the highest optical frequency at Γ, without any longitudinal shift, was typically 1% from the measured one and at worst 35% (17 crystals), and the entropy, which lacks the spins' part, up to 22% too low (4)."}, "notes": ["The force constants are from frozen waves at 16 distinct wavevectors, on a superlattice that is at least 13 Å across.", "Its magnetic state has less symmetry than its space group, as has any distortion that comes with it, which can split modes, and where it makes two kinds of one named point, the softer is listed.", "The LO–TO splitting is from Born charges and ε∞ found by perturbation theory with PBEsol+U, on the crystal as relaxed in PBEsol+U, with a U of 7 eV on Cu, so the longitudinal modes and the highest frequency are less sure than the rest.", "The optical frequencies at Γ are without the shift of the longitudinal modes.", "The sums over the modes are given whether or not the crystal survives to each temperature, and leave out anharmonicity, thermal expansion and the spins' part.", "An instability between the calculated wavevectors could be missed, as could a weak one to a uniform strain.", "The Debye temperature is that of a Debye spectrum with the same mean frequency, and can lie far from the usual one, which rests on the sound waves.", "The dispersion's lines are in the reciprocal axes of the conventional cell, and run from Γ up to the wave that doubles the primitive cell. A point with * is interpolated, which is least sure for the lowest branches, and can make a real mode imaginary. At ζ = 0 the longitudinal modes have their shift for that direction. The moments make some equivalent directions unlike. Each line is only one of those, and its indices don't say which.", "Wavevectors q are in the reciprocal axes of the conventional cell. After ≡ comes the shortest equivalent one.", "The remaining notes are on the crystal's structure and ground state.", "r²SCAN can choose the wrong magnetic order, or give one to a crystal that really has none."], "caution": "The crystal's structure or ground state is in some doubt; see the notes after the results.", "structure": {"cell": {"a": 3.916, "b": 19.346, "c": 3.473}, "sites": [["Sr", "4i", 0, 0.1017, 0], ["Cu", "2c", 0.5, 0, 0.5], ["Cu", "4j", 0, 0.3009, 0.5], ["O", "2d", 0, 0, 0.5], ["O", "4j", 0, 0.203, 0.5], ["O", "4j", 0, 0.3998, 0.5]], "relaxed_in": "r²SCAN", "starting_structure": "a calculated one from the Materials Project"}, "values": {"has_imaginary_modes": false, "highest_frequency_cm-1": 633, "optical_frequencies_at_gamma_cm-1": [62, 110, 113, 141, 142, 148, 167, 172, 174, 180, 194, 212, 219, 240, 260, 272, 273, 316, 322, 376, 489, 512, 515, 553, 559, 572, 584], "highest_longitudinal_frequency_at_gamma_cm-1": 633, "frequencies_at_zone_boundary_cm-1": {"q = (1, 0, 0) ≡ (0, 1, 0)": [27, 49, 70, 74, 113, 117, 122, 133, 147, 148, 179, 180, 187, 199, 201, 213, 221, 263, 271, 291, 317, 321, 394, 492, 509, 523, 545, 554, 611, 615], "q = (0, 0, 1/2)": [72, 91, 98, 109, 114, 123, 125, 142, 162, 163, 173, 213, 222, 252, 262, 267, 269, 297, 324, 337, 341, 353, 370, 485, 497, 508, 536, 549, 563, 576], "q = (1, 0, 1/2) ≡ (0, 1, 1/2)": [72, 93, 108, 113, 123, 125, 142, 144, 150, 165, 168, 202, 216, 218, 260, 275, 278, 291, 339, 341, 344, 353, 362, 488, 503, 508, 532, 550, 553, 591], "q = (1/2, 1/2, 0)": [93, 103, 118, 129, 131, 132, 156, 157, 162, 182, 185, 195, 198, 213, 234, 250, 251, 260, 280, 288, 299, 369, 385, 421, 426, 459, 548, 552, 568, 583], "q = (1/2, 1/2, 1/2)": [97, 113, 120, 136, 151, 164, 169, 175, 176, 182, 192, 236, 239, 251, 253, 263, 269, 277, 285, 286, 295, 326, 380, 395, 403, 442, 535, 536, 558, 573]}, "dispersion_cm-1": {"(ζ, 0, 0)": {"ζ = 0": [0, 0, 0, 62, 110, 113, 141, 143, 148, 167, 172, 174, 184, 194, 212, 219, 240, 260, 272, 273, 316, 344, 376, 495, 515, 553, 559, 567, 572, 584], "ζ = 1/2*": [93, 103, 118, 128, 131, 132, 156, 157, 164, 181, 182, 192, 200, 219, 234, 241, 251, 268, 276, 293, 297, 365, 393, 406, 442, 455, 547, 552, 567, 582], "ζ = 1": [27, 49, 70, 74, 113, 117, 122, 133, 147, 148, 179, 180, 187, 199, 201, 213, 221, 263, 271, 291, 317, 321, 394, 492, 509, 523, 545, 554, 611, 615]}, "(0, ζ, 0)": {"ζ = 0": [0, 0, 0, 62, 110, 113, 141, 142, 148, 167, 174, 180, 184, 194, 212, 219, 241, 260, 272, 273, 316, 322, 394, 489, 512, 515, 553, 568, 584, 633], "ζ = 1/2*": [17, 37, 56, 61, 100, 116, 138, 145, 148, 152, 176, 179, 191, 191, 213, 217, 223, 262, 272, 284, 316, 322, 394, 490, 510, 518, 553, 557, 595, 627], "ζ = 1": [27, 49, 70, 74, 113, 117, 122, 133, 147, 148, 179, 180, 187, 199, 201, 213, 221, 263, 271, 291, 317, 321, 394, 492, 509, 523, 545, 554, 611, 615]}, "(0, 0, ζ)": {"ζ = 0": [0, 0, 0, 62, 111, 113, 141, 142, 158, 167, 172, 180, 183, 194, 212, 219, 240, 262, 272, 316, 322, 376, 383, 489, 512, 515, 553, 559, 572, 584], "ζ = 1/4*": [54, 62, 84, 110, 111, 119, 138, 153, 160, 162, 171, 185, 216, 231, 235, 242, 266, 275, 284, 327, 332, 371, 378, 487, 503, 510, 549, 551, 568, 580], "ζ = 1/2": [72, 91, 98, 109, 114, 123, 125, 142, 162, 163, 173, 213, 222, 252, 262, 267, 269, 297, 324, 337, 341, 353, 370, 485, 497, 508, 536, 549, 563, 576]}}, "density_of_states": {"bin_width_cm-1": 40, "percent_of_modes": [0, 2, 9, 15, 12, 10, 13, 7, 4, 4, 3, 3, 3, 6, 7, 0]}, "mean_frequency_cm-1": 280, "mean_frequency_by_element_cm-1": {"Sr": 146, "Cu": 218, "O": 371}, "debye_temperature_of_the_mean_frequency_K": 537, "widest_gap_cm-1": 0, "zero_point_energy_meV_per_atom": 52.0, "vibrational_free_energy_meV_per_atom": {"50 K": 52, "100 K": 50, "200 K": 39, "298 K": 18, "600 K": -83, "1000 K": -274}, "vibrational_entropy_J_per_K_mol_atoms": {"50 K": 1.4, "100 K": 6.0, "200 K": 15.8, "298 K": 23.6, "600 K": 39.4, "1000 K": 51.8}, "isochoric_heat_capacity_J_per_K_mol_atoms": {"50 K": 3.6, "100 K": 10.2, "200 K": 17.8, "298 K": 21.0, "600 K": 23.8, "1000 K": 24.5}, "isochoric_specific_heat_at_298_K_J_per_g_K": 0.47, "mean_on_site_force_constant_N_per_m": {"Sr": 120, "Cu": 227, "O": 149}, "rms_displacement_along_one_axis_at_298_K_Å": {"Sr": 0.076, "Cu": 0.075, "O": 0.088}, "rms_displacement_along_one_axis_at_0_K_Å": {"Sr": 0.038, "Cu": 0.04, "O": 0.059}, "rms_displacement_by_axis_at_298_K_Å": {"Sr": {"a": 0.073, "b": 0.079, "c": 0.076}, "Cu": {"a": 0.061, "b": 0.06, "c": 0.096}, "O": {"a": 0.075, "b": 0.072, "c": 0.111}}}, "ground_state": {"method": "r²SCAN", "program": "dft", "energy_above_hull_meV_per_atom": 7, "magnetic_order": "antiferromagnetic"}, "notes_on_the_results": {"notes": ["The zone's boundary is listed only where a wave doubles the cell. The softest mode there has 46% of its kinetic energy on Sr, 35% on Cu and 20% on O, and moves the atoms mostly along c. O moves furthest.", "The spectrum has no gap wider than 6 cm⁻¹.", "The forces are those of its calculated antiferromagnetic order at 0 K.", "The remaining notes are on the crystal's structure and ground state.", "Learned potentials relaxed some other structures of this formula and put them higher, and DFT didn't calculate them, so one may still be lower.", "Without a U, the gap in r²SCAN of a compound with moments on an open d shell can be several times too narrow."]}, "run_times": {"this_property": ["r²SCAN single point, 195 runs (spin-polarised): from 28 s (20 atoms, 240 k-points) to 7.1 min (80 atoms, 60 k-points) on 16 vCPUs, summing to 7.8 h.", "PBEsol+U single point, 4 runs (20 atoms, spin-polarised): from 9 s (24 k-points, light settings) to 16 s (36 k-points) on 4 vCPUs (AMD EPYC), summing to 48 s.", "PBEsol+U single point, 2 runs (20 atoms, spin-polarised): 12 s (147 k-points) and 17 s (192 k-points) on 16 vCPUs (AMD EPYC).", "PBEsol+U search for the lowest filling of the orbitals, 2 runs (20 atoms, 16 k-points, spin-polarised, light settings): 7 to 13 s each on 4 vCPUs (AMD EPYC).", "PBEsol+U relaxation (20 atoms, 72 k-points, spin-polarised, 6 steps): 18 s on 16 vCPUs (AMD EPYC).", "PBEsol+U single point with band energies, 3 runs (20 atoms, 147 k-points, spin-polarised): from 13 s (bands at 30 k-points) to 34 s (bands at 166 k-points) on 16 vCPUs (AMD EPYC), summing to 70 s.", "PBEsol+U DFPT permittivity and Born charges with their ground state (20 atoms, 96 k-points, 576-point k-mesh for the field's response in a reduced basis, spin-polarised): 7.2 min on 32 vCPUs (AMD EPYC).", "phonopy, phonon spectrum and thermal properties from given force constants (10 atoms): 3 s on 4 vCPUs (AMD EPYC).", "phonopy, phonon density of states from given force constants (10 atoms): 2 s on 4 vCPUs (AMD EPYC).", "phonopy, phonon dispersion from given force constants (10 atoms): 2 s on 4 vCPUs (AMD EPYC).", "Together these used 130 vCPU-hours."]}}